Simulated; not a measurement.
{"formula": "MoRh4Pt2", "space_group": "P1", "property": "electric field gradients and quadrupole couplings", "method": {"name": "r²SCAN", "program": "dft", "known_error": "These runs use's own PAW data, which differ from the ground state's."}, "notes": ["The gradients are for atoms at rest. Vzz is the tensor's principal value of largest size. A coupling is the size of eQVzz/h, for the isotope's tabulated quadrupole moment Q (Stone, IAEA, INDC(NDS)-0833, 2021). A site's number counts its element's sites in the structure's order.", "Spin–orbit coupling is left out, which can move the gradients at and beside Pt. In our tests it moved some heavy elements' by next to nothing, and Bi's in Bi₂Se₃ by over half."], "caution": "Some of these results are doubtful; see the notes after them.", "structure": {"cell": {"a": 5.451, "b": 6.093, "c": 7.223, "alpha": 65.11, "beta": 67.87, "gamma": 77.09}, "sites": [["Mo", "1a", 0, 0, 0], ["Mo", "1a", 0.3571, 0.702, 0.4432], ["Rh", "1a", 0.1401, 0.2852, 0.5866], ["Rh", "1a", 0.2224, 0.4104, 0.8624], ["Rh", "1a", 0.2914, 0.5678, 0.1479], ["Rh", "1a", 0.4944, 0.9924, 0.0184], ["Rh", "1a", 0.5753, 0.1209, 0.2971], ["Rh", "1a", 0.6424, 0.2874, 0.576], ["Rh", "1a", 0.715, 0.4072, 0.8782], ["Rh", "1a", 0.9339, 0.8404, 0.7301], ["Pt", "1a", 0.0727, 0.1305, 0.3024], ["Pt", "1a", 0.4305, 0.8579, 0.7225], ["Pt", "1a", 0.7849, 0.5725, 0.1482], ["Pt", "1a", 0.8663, 0.701, 0.4346]], "relaxed_in": "r²SCAN", "starting_structure": "a calculated one from the Alexandria database"}, "values": {"sites": {"Mo1": {"Vzz_1e21_V_per_m2": 2.39, "asymmetry": 0.82, "isotope": "95Mo", "quadrupole_coupling_size_MHz": 1.27, "highest_NQR_line_MHz": 0.347}, "Mo2": {"Vzz_1e21_V_per_m2": -2.31, "asymmetry": 0.32, "isotope": "95Mo", "quadrupole_coupling_size_MHz": 1.23, "highest_NQR_line_MHz": 0.361}, "Rh1": {"Vzz_1e21_V_per_m2": -0.61, "asymmetry": 0.74}, "Rh2": {"Vzz_1e21_V_per_m2": 1.27, "asymmetry": 0.99}, "Rh3": {"Vzz_1e21_V_per_m2": -1.75, "asymmetry": 0.97}, "Rh4": {"Vzz_1e21_V_per_m2": 3.06, "asymmetry": 0.79}, "Rh5": {"Vzz_1e21_V_per_m2": -1.77, "asymmetry": 0.13}, "Rh6": {"Vzz_1e21_V_per_m2": 1.36, "asymmetry": 0.78}, "Rh7": {"Vzz_1e21_V_per_m2": -1.34, "asymmetry": 0.81}, "Rh8": {"Vzz_1e21_V_per_m2": 0.99, "asymmetry": 0.75}, "Pt1": {"Vzz_1e21_V_per_m2": -2.3, "asymmetry": 0.31, "Vzz_axis": "at 54° to its shortest bond (to Rh)"}, "Pt2": {"Vzz_1e21_V_per_m2": 1.51, "asymmetry": 0.17, "Vzz_axis": "at 83° to its shortest bond (to Rh)"}, "Pt3": {"Vzz_1e21_V_per_m2": -3.96, "asymmetry": 0.33, "Vzz_axis": "at 45° to its shortest bond (to Rh)"}, "Pt4": {"Vzz_1e21_V_per_m2": -5.21, "asymmetry": 0.8, "Vzz_axis": "at 54° to its shortest bond (to Rh)"}}}, "ground_state": {"method": "r²SCAN", "program": "dft", "energy_above_hull_meV_per_atom": 33, "magnetic_order": "none"}, "notes_on_the_results": {"notes": ["By Löwdin's projections in the DFT code, Pt1's d orbitals hold 8.85 electrons, and dxy + dx²−y² − (dxz + dyz)/2 − dz² is 0.00, with z along the axis of Vzz; Pt3's d orbitals hold 8.83 electrons, and dxy + dx²−y² − (dxz + dyz)/2 − dz² is +0.01, with z along the axis of Vzz; Pt4's d orbitals hold 8.83 electrons, and dxy + dx²−y² − (dxz + dyz)/2 − dz² is −0.04, with z along the axis of Vzz. These counts move charge from anions to cations, so they compare only between sites with like neighbours, and to about 0.03 electron. A positive imbalance makes Vzz more positive, but uneven p orbitals, which aren't counted, often outweigh it.", "The gradient at Pt1, Pt2, Pt3 and Pt4 is what is left of large parts that cancel.", "At Mo1, Mo2, Rh1, Rh2, Rh3, Rh4, Rh5, Rh6, Rh7 and Rh8, a coarser mesh of k-points may change the gradient by up to a quarter, or by 0.04 × 10²¹ V/m² where it is small.", "We haven't compared a gradient at Pt1, Pt2, Pt3 and Pt4 with measurement, so the known error doesn't cover it.", "Where the asymmetry is near 1, Vzz's sign and axis say little."]}, "run_times": {"this_property": ["r²SCAN single point with electric field gradients (14 atoms, 1,053 k-points): 3.7 min on 16 vCPUs (Intel Xeon).", "r²SCAN single point with electric field gradients on a coarser k-mesh as a check (14 atoms, 490 k-points): 56 s on 16 vCPUs (Intel Xeon).", "r²SCAN single point (14 atoms, 490 k-points): 67 s on 16 vCPUs (AMD EPYC).", "Together these used 91 vCPU-minutes."]}}